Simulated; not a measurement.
{"formula": "Y3Au2Ga9", "space_group": "Immm", "property": "electric field gradients and quadrupole couplings", "method": {"name": "r²SCAN", "program": "dft", "known_error": "These runs use's own PAW data, which differ from the ground state's."}, "notes": ["The gradients are for atoms at rest. Vzz is the tensor's principal value of largest size. A coupling is the size of eQVzz/h, for the isotope's tabulated quadrupole moment Q (Stone, IAEA, INDC(NDS)-0833, 2021). A site's number counts its element's sites in the structure's order.", "Spin–orbit coupling is left out, which can move the gradients at and beside Au. In our tests it moved some heavy elements' by next to nothing, and Bi's in Bi₂Se₃ by over half."], "caution": "Some of these results are doubtful; see the notes after them.", "structure": {"cell": {"a": 4.2, "b": 10.192, "c": 12.304}, "sites": [["Y", "2a", 0, 0, 0], ["Y", "4i", 0, 0, 0.3222], ["Au", "4h", 0, 0.2217, 0.5], ["Ga", "2d", 0.5, 0, 0.5], ["Ga", "8l", 0, 0.274, 0.138], ["Ga", "8l", 0, 0.378, 0.3326]], "relaxed_in": "r²SCAN", "starting_structure": "a calculated one from the Alexandria database"}, "values": {"sites": {"Y1": {"Vzz_1e21_V_per_m2": 2.47, "asymmetry": 0.98}, "Y2": {"Vzz_1e21_V_per_m2": -3.22, "asymmetry": 0.9}, "Au": {"Vzz_1e21_V_per_m2": -3.36, "asymmetry": 0.33, "Vzz_axis": "along b", "isotope": "197Au", "quadrupole_coupling_size_MHz": 44.4, "highest_NQR_line_MHz": 22.6}, "Ga1": {"Vzz_1e21_V_per_m2": -8.0, "asymmetry": 0.99, "isotope": "69Ga", "quadrupole_coupling_size_MHz": 33.1, "highest_NQR_line_MHz": 19.0}, "Ga2": {"Vzz_1e21_V_per_m2": 3.88, "asymmetry": 0.6, "isotope": "69Ga", "quadrupole_coupling_size_MHz": 16.0, "highest_NQR_line_MHz": 8.48}, "Ga3": {"Vzz_1e21_V_per_m2": 2.26, "asymmetry": 0.33, "isotope": "69Ga", "quadrupole_coupling_size_MHz": 9.34, "highest_NQR_line_MHz": 4.76}}}, "ground_state": {"method": "r²SCAN", "program": "dft", "energy_above_hull_meV_per_atom": 19, "magnetic_order": "none"}, "notes_on_the_results": {"notes": ["At Au, a coarser mesh of k-points changes the gradient by 6%.", "By Löwdin's projections in the DFT code, Au's d orbitals hold 9.52 electrons, and dxy + dx²−y² − (dxz + dyz)/2 − dz² is −0.04, with z along the axis of Vzz. These counts move charge from anions to cations, so they compare only between sites with like neighbours, and to about 0.03 electron. A positive imbalance makes Vzz more positive, but uneven p orbitals, which aren't counted, often outweigh it.", "The gradient at Au is less sure than the known error says. Those of linear gold(I) were 11 to 38% too small, and those of square-planar gold(III) up to 1.9 mm/s off, most of all where the measured one is near zero.", "At Y1, Y2, Ga1, Ga2 and Ga3, a coarser mesh of k-points may change the gradient by up to a quarter, or by 0.04 × 10²¹ V/m² where it is small.", "Where the asymmetry is near 1, Vzz's sign and axis say little."]}, "run_times": {"this_property": ["r²SCAN single point with electric field gradients (14 atoms, 768 k-points): 99 s on 4 vCPUs (Intel Xeon).", "r²SCAN single point with electric field gradients on a coarser k-mesh as a check (14 atoms, 375 k-points): 70 s on 4 vCPUs (Intel Xeon).", "r²SCAN single point (14 atoms, 375 k-points): 10 s on 16 vCPUs (AMD EPYC).", "Together these used 14 vCPU-minutes."]}}